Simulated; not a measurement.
{"formula": "Mn2Sc2O7", "space_group": "Fd-3m", "property": "lattice thermal conductivity", "of": {"temperature_K": 600}, "method": {"name": "the phonons' Boltzmann equation with three-phonon, four-phonon and isotope scattering but none by spins, and wave-like tunnelling between branches, on forces from r²SCAN+U", "program": "The DFT code, phono3py 4.13 and FourPhonon 1.3, with our own scripts for the force constants", "known_error": "In our tests near 300 K, some in PBEsol, crystals that were too anharmonic for this method or had imaginary modes came out at 0.3 to 4 times the measured value."}, "notes": ["The crystal is taken as perfectly ordered, and any mixing of its elements on one kind of site, as in a solid solution, would usually lower the conductivity, and greatly if their masses differ widely.", "The forces are those of the ferromagnetic state that was calculated, at 0 K. Heat that the spins carry is left out, and so is their scattering of phonons. That scattering would lower the lattice's part, above all where the spins are disordered. In our test at 300 K, MnF₂, MnO and MnTe, and NiO and Fe₂O₃ with a U, came out at 0.7 to 1.4 times their measured conductivities, but Cr₂O₃ at 3.4 times.", "Wavevectors q are in the reciprocal axes of the conventional cell.", "The remaining notes are on the crystal's structure and ground state.", "In our tests on oxides, the gap in r²SCAN with a U missed measured ones by 0.5 eV on average, and was about as often too wide as too narrow.", "r²SCAN+U can choose the wrong magnetic order, or give one to a crystal that really has none."], "caution": "Some of these results are doubtful; see the notes after them.", "values": {"conductivity_W_per_m_K": null}, "structure": {"origin_choice": 2, "cell": {"a": 9.59}, "sites": [["Mn", "16c", 0, 0, 0], ["Sc", "16d", 0.5, 0.5, 0.5], ["O", "8b", 0.375, 0.375, 0.375], ["O", "48f", 0.3351, 0.125, 0.125]], "relaxed_in": "r²SCAN+U (U = 1.7 eV on Mn)", "starting_structure": "a calculated one from the Materials Project"}, "ground_state": {"method": "r²SCAN+U", "program": "dft", "energy_above_hull_meV_per_atom": 0, "magnetic_order": "ferromagnetic"}, "notes_on_the_results": {"notes": ["The conductivity isn't settled, since at 600 K the calculated widths of its phonons are on average 21.2% of their frequencies, counting none as over 100%, and we trust this perturbation theory only up to 8%. Without four-phonon scattering, whose calculated rates are unsure once they are so high, the mean width would be 13.4%. The fitted force constants give no imaginary phonon.", "The solution itself came to 1.80 W/(m K), as a mean over directions. That and the figures below may be far off, and count as no values. In our tests, crystals that were too anharmonic mostly came out at 0.4 to 0.9 times their measured conductivities, but CuI at 4 times. The force constants were fitted to the forces in 32 randomly displaced supercells, with Born charges found by perturbation theory with PBEsol+U, on the crystal as relaxed in that, with a U of 3.9 eV on Mn.", "The heat capacity is 3.78 MJ/(m³ K). In displacements as large as classical thermal motion's, the cubic forces are 18% of the harmonic ones. The strongest bonds set that figure, which says little of a loosely held atom. Over all the modes, most of which carry little heat, the phonons' widths are on average 21.2% of their frequencies, and would be 13.4% without four-phonon scattering. Four-phonon collisions make 25% of the scattering of those that carry the heat.", "Half of the heat is carried by phonons below 93 cm⁻¹, and nine tenths below 516, in a spectrum that reaches 811. Half is carried by free paths of over 1.4 nm, in modes that hold 0.26% of the heat capacity. Half is carried by phonons that are faster than 5.0 km/s, and half by those that live longer than 0.35 ps. These medians follow whichever modes still carry the heat, so more scattering can raise them.", "By frequency, in steps of 100 cm⁻¹ from zero, the shares of the heat are 54, 10, 6, 7, 10, 6 and 4%, with 3% above 700. By branch, counted from the lowest at each wavevector, the first 6 carry 6, 6, 2, 3, 1 and 43%, and the other 60 together 40%.", "These are the 8 modes with the largest shares of the heat on this mesh of 343 wavevectors, each with its number of equivalent wavevectors, its frequency, speed and lifetime, and their joint share: branch 6 at q = (2/7, 0, 0), ×6, 93 cm⁻¹, 9.1 km/s, 3.8 ps, 24.0%; branch 6 at q = (1/7, 1/7, 1/7), ×8, 77 cm⁻¹, 8.7 km/s, 1.8 ps, 15.2%; branch 2 at q = (1/7, 1/7, 1/7), ×8, 46 cm⁻¹, 5.1 km/s, 1.6 ps, 4.6%; branch 1 at q = (1/7, 1/7, 1/7), ×8, 46 cm⁻¹, 5.1 km/s, 1.6 ps, 4.6%; branch 6 at q = (2/7, 2/7, 0), ×12, 125 cm⁻¹, 8.2 km/s, 0.16 ps, 1.4%; branch 6 at q = (3/7, 1/7, 1/7), ×24, 145 cm⁻¹, 7.0 km/s, 0.12 ps, 1.3%; branch 4 at q = (2/7, 2/7, 0), ×12, 75 cm⁻¹, 4.7 km/s, 0.33 ps, 0.9%; branch 37 at q = (4/7, 2/7, 0), ×24, 419 cm⁻¹, 3.6 km/s, 0.29 ps, 0.7%. The modes nearest Γ also stand for the longer waves that the mesh misses, so their shares, and those of the lowest frequencies, depend on the mesh. The four-phonon rates are sampled at random, so the lifetime and share of a mode that is scattered mostly that way can be far off.", "It would be 28% higher without four-phonon scattering, the same with one isotope of each element, and 1% higher by relaxation times. Tunnelling between modes gives 60% of it, or 1.1 W/(m K), which is left out of the shares of the heat above. Our own correction for the longest sound waves, which phono3py's mesh samples poorly, gives 8% of the conductivity. In grains of 100 nm, whose walls scatter every phonon, it is 1.72 W/(m K), or 96% as much. Of the heat in those grains, tunnelling aside, half is carried below 117 cm⁻¹ and nine tenths below 530, and the lowest three branches carry 14%. Tunnelling isn't calculated again for the mean values without four-phonon scattering, with one isotope of each element and in grains, but is held at 1.1 W/(m K).", "By the fitted force constants, the lowest optical mode at Γ is 56 cm⁻¹, with 100% of its kinetic energy on Sc; and the lowest mode of the waves that double the cell, at L, is 49 cm⁻¹, moving the atoms mostly across the wavevector, with 99% of its kinetic energy on Sc.", "At 600 K its phonons are strongly damped. Heat then also shifts their frequencies, which is left out, and can change the value by a third or more.", "A separate calculation of its harmonic spectrum, by frozen waves, found no imaginary mode at its own wavevectors."]}, "run_times": {"this_property": ["Drawing of randomly displaced supercells: 1 s on 4 vCPUs (Intel Xeon).", "r²SCAN+U single point, 36 runs (spin-polarised): from 25 s (66 atoms, 9 k-points) to 3.8 min (110 atoms, 12 k-points) on 16 vCPUs (AMD EPYC), summing to 41 min.", "PBEsol+U single point, 2 runs (22 atoms, spin-polarised): 14 s (4×4×4 k-mesh) and 18 s (6×6×6 k-mesh) on 4 vCPUs (AMD EPYC).", "PBEsol+U relaxation (22 atoms, 4×4×4 k-mesh, spin-polarised, 5 steps): 21 s on 4 vCPUs (AMD EPYC).", "PBEsol+U single point with band energies, 2 runs (22 atoms, 6×6×6 k-mesh, spin-polarised): 21 s (bands at 5 k-points) and 26 s (bands at 20 k-points) on 4 vCPUs (AMD EPYC).", "PBEsol+U DFPT permittivity and Born charges with their ground state (22 atoms, 5×5×5 k-mesh, 6×6×6 k-mesh for the field's response in a reduced basis, spin-polarised): 2.0 min on 16 vCPUs (AMD EPYC).", "phono3py and FourPhonon, phonon Boltzmann transport with three-phonon scattering and randomly sampled four-phonon processes, after a fit of force constants to given forces (22 atoms, 343 three-phonon q-points): 72 s on 16 vCPUs (Intel Xeon).", "Together these used 12 vCPU-hours."]}}